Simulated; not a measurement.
{"material": "amorphous Ge₀.₈Ga₀.₂O₁.₉ on GaN", "family": "amorphous insulators on GaN and silicon carbide", "design": {"channel": "GaN", "host": "Ge", "guest": "Ga", "share": 0.2, "nitrogen": 0}, "what": "one periodic stack of amorphous Ge₀.₈Ga₀.₂O₁.₉ and GaN(0001), with two interfaces", "formula": "Ga128Ge32H18N120O85", "method": "Quenched from the melt with the learned potential PET-MAD, and partly relaxed in r²SCAN with the channel's inner planes held. The barriers use this stack's line-up, HSE06 edges for the channel, and dielectric-dependent PBE0 edges for the vibrating glass. The channel is two mirrored halves, whose backs are capped with hydrogen and face each other across a gap.", "check_against_measurements": {"summary": "Barriers for holes were compared with 18 photoemission values from three groups, mostly of simple oxides on GaN. A change of insulator within one group's values was 0.63 eV off, against 1.03 eV for predicting no change, but among the metal oxides alone it was hardly better than predicting no change. Barriers for electrons failed the same check (1.6 eV off, no better than no change), and oxynitrides, the interface's own dipole and the other properties are unchecked.", "properties": {"barrier for holes": {"bar": "missed, with an error in a change of 0.63 eV, where 0.5 was allowed and predicting no change gives 1.03", "least_change_taken_as_resolved": "0.65 eV"}}, "failed": {"barrier for electrons": "an error in a change of 1.63 eV, against a bar of 0.50 and 1.60 for predicting no change"}}, "known_limit": "Against 12 measured cases on GaN and SiC, ten of this method's conduction edges were within about 0.8 eV, as often high as low. MgO's was about 3 eV too low, and that of an oxide of Al and Ti 1.5 eV too high. So a change in the barrier for electrons between insulators was no better than predicting none.", "caveats": ["By our own rule, a cell is partly crystallised if its cations' strongest Bragg peak is over half a perfect crystal's. Glassy ones have 0.15 to 0.4 of it, and some lie between.", "The hybrid's gaps of these glasses can miss those of real films by about 2 eV either way. Silica's is 9.9 eV against a measured 8.9 (Afanas'ev and Stesmans, 2000), and MgO's barriers on GaN are 2.3 eV for holes and 0.1 for electrons, against a measured 1.2 and 2.8 (Supardan and colleagues, 2019)."], "quench_ps": 14.4, "partly_crystallised": false, "strongest_bragg_peak_of_the_cations": 0.251, "barriers_ev": {"electrons": 1.21, "holes": 2.114}, "r2scan_gap_at_one_k_point_ev": 1.84, "largest_force_left_ev_angstrom": 0.131, "structure_from_learned_potential": {"lattice_angstrom": [[9.567, 5.524, 0.0], [-9.567, 5.524, 0.0], [0.0, 0.0, 48.047]], "sites_fractional": [["Ga", 0.999, 0.4965, 0.586], ["Ga", 0.1722, 0.8307, 0.5825], ["Ga", 0.0021, 0.0025, 0.5831], ["Ga", 0.1651, 0.3332, 0.5826], ["Ga", 0.3367, 0.6655, 0.583], ["Ga", 0.3319, 0.1671, 0.5858], ["Ga", 0.4971, 0.4971, 0.5841], ["Ga", 0.6659, 0.8287, 0.5831], ["Ga", 0.4984, 0.9964, 0.5822], ["Ga", 0.6766, 0.3312, 0.5855], ["Ga", 0.8383, 0.6671, 0.5858], ["Ga", 0.8276, 0.168, 0.5861], ["N", 0.1672, 0.6636, 0.5698], ["N", 0.333, 0.0019, 0.5709], ["N", 0.1682, 0.1663, 0.5697], ["N", 0.3327, 0.4979, 0.5696], ["N", 0.5013, 0.8307, 0.5691], ["N", 0.5053, 0.3308, 0.5729], ["N", 0.6706, 0.6627, 0.5719], ["N", 0.8341, 0.0009, 0.5716], ["N", 0.6631, 0.1619, 0.5692], ["N", 0.8357, 0.5036, 0.5717], ["N", 0.0016, 0.8326, 0.5719], ["N", 0.9965, 0.3313, 0.5707], ["Ga", 0.1664, 0.6655, 0.5299], ["Ga", 0.3336, 0.001, 0.5301], ["Ga", 0.1674, 0.1668, 0.5297], ["Ga", 0.333, 0.4998, 0.5296], ["Ga", 0.4998, 0.8329, 0.5294], ["Ga", 0.5012, 0.3323, 0.5311], ["Ga", 0.6675, 0.6659, 0.5304], ["Ga", 0.8334, 0.0013, 0.5305], ["Ga", 0.6669, 0.1664, 0.5297], ["Ga", 0.8339, 0.5005, 0.5307], ["Ga", 0.9998, 0.8328, 0.5303], ["Ga", 0.9989, 0.3331, 0.5304], ["N", 0.0, 0.5, 0.5166], ["N", 0.1667, 0.8333, 0.5166], ["N", 0.0, 0.0, 0.5166], ["N", 0.1667, 0.3333, 0.5166], ["N", 0.3333, 0.6667, 0.5166], ["N", 0.3333, 0.1667, 0.5166], ["N", 0.5, 0.5, 0.5166], ["N", 0.6667, 0.8333, 0.5166], ["N", 0.5, 0.0, 0.5166], ["N", 0.6667, 0.3333, 0.5166], ["N", 0.8333, 0.6667, 0.5166], ["N", 0.8333, 0.1667, 0.5166], ["Ga", 0.0, 0.5, 0.4758], ["Ga", 0.1667, 0.8333, 0.4758], ["Ga", 0.0, 0.0, 0.4758], ["Ga", 0.1667, 0.3333, 0.4758], ["Ga", 0.3333, 0.6667, 0.4758], ["Ga", 0.3333, 0.1667, 0.4758], ["Ga", 0.5, 0.5, 0.4758], ["Ga", 0.6667, 0.8333, 0.4758], ["Ga", 0.5, 0.0, 0.4758], ["Ga", 0.6667, 0.3333, 0.4758], ["Ga", 0.8333, 0.6667, 0.4758], ["Ga", 0.8333, 0.1667, 0.4758], ["N", 0.1667, 0.6667, 0.4625], ["N", 0.3333, 1.0, 0.4625], ["N", 0.1667, 0.1667, 0.4625], ["N", 0.3333, 0.5, 0.4625], ["N", 0.5, 0.8333, 0.4625], ["N", 0.5, 0.3333, 0.4625], ["N", 0.6667, 0.6667, 0.4625], ["N", 0.8333, 1.0, 0.4625], ["N", 0.6667, 0.1667, 0.4625], ["N", 0.8333, 0.5, 0.4625], ["N", 0.0, 0.8333, 0.4625], ["N", 1.0, 0.3333, 0.4625], ["Ga", 0.1667, 0.6667, 0.4218], ["Ga", 0.3333, 1.0, 0.4218], ["Ga", 0.1667, 0.1667, 0.4218], ["Ga", 0.3333, 0.5, 0.4218], ["Ga", 0.5, 0.8333, 0.4218], ["Ga", 0.5, 0.3333, 0.4218], ["Ga", 0.6667, 0.6667, 0.4218], ["Ga", 0.8333, 1.0, 0.4218], ["Ga", 0.6667, 0.1667, 0.4218], ["Ga", 0.8333, 0.5, 0.4218], ["Ga", 0.0, 0.8333, 0.4218], ["Ga", 1.0, 0.3333, 0.4218], ["N", 0.0, 0.5, 0.4085], ["N", 0.1667, 0.8333, 0.4085], ["N", 0.0, 0.0, 0.4085], ["N", 0.1667, 0.3333, 0.4085], ["N", 0.3333, 0.6667, 0.4085], ["N", 0.3333, 0.1667, 0.4085], ["N", 0.5, 0.5, 0.4085], ["N", 0.6667, 0.8333, 0.4085], ["N", 0.5, 0.0, 0.4085], ["N", 0.6667, 0.3333, 0.4085], ["N", 0.8333, 0.6667, 0.4085], ["N", 0.8333, 0.1667, 0.4085], ["Ga", 0.0, 0.5, 0.3677], ["Ga", 0.1667, 0.8333, 0.3677], ["Ga", 0.0, 0.0, 0.3677], ["Ga", 0.1667, 0.3333, 0.3677], ["Ga", 0.3333, 0.6667, 0.3677], ["Ga", 0.3333, 0.1667, 0.3677], ["Ga", 0.5, 0.5, 0.3677], ["Ga", 0.6667, 0.8333, 0.3677], ["Ga", 0.5, 0.0, 0.3677], ["Ga", 0.6667, 0.3333, 0.3677], ["Ga", 0.8333, 0.6667, 0.3677], ["Ga", 0.8333, 0.1667, 0.3677], ["N", 0.1667, 0.6667, 0.3544], ["N", 0.3333, 1.0, 0.3544], ["N", 0.1667, 0.1667, 0.3544], ["N", 0.3333, 0.5, 0.3544], ["N", 0.5, 0.8333, 0.3544], ["N", 0.5, 0.3333, 0.3544], ["N", 0.6667, 0.6667, 0.3544], ["N", 0.8333, 1.0, 0.3544], ["N", 0.6667, 0.1667, 0.3544], ["N", 0.8333, 0.5, 0.3544], ["N", 0.0, 0.8333, 0.3544], ["N", 1.0, 0.3333, 0.3544], ["H", 0.3333, 1.0, 0.3332], ["H", 0.1667, 0.1667, 0.3332], ["H", 0.3333, 0.5, 0.3332], ["H", 0.5, 0.8333, 0.3332], ["H", 0.6667, 0.6667, 0.3332], ["H", 0.6667, 0.1667, 0.3332], ["H", 0.8333, 0.5, 0.3332], ["H", 0.0, 0.8333, 0.3332], ["H", 1.0, 0.3333, 0.3332], ["Ga", 0.9996, 0.5006, 0.9994], ["Ga", 0.1699, 0.839, 0.9993], ["Ga", 0.001, 0.0008, 0.0007], ["Ga", 0.1654, 0.3345, 0.9989], ["Ga", 0.3361, 0.6651, 0.9986], ["Ga", 0.3369, 0.17, 0.005], ["Ga", 0.5038, 0.4998, 0.0013], ["Ga", 0.6683, 0.8314, 0.0008], ["Ga", 0.5022, 0.9989, 0.001], ["Ga", 0.6708, 0.3334, 0.0021], ["Ga", 0.8362, 0.668, 0.9992], ["Ga", 0.8357, 0.1684, 0.9994], ["N", 0.1707, 0.6699, 0.0112], ["N", 0.3372, 0.0017, 0.0144], ["N", 0.1679, 0.1714, 0.0141], ["N", 0.3347, 0.4989, 0.0121], ["N", 0.5002, 0.829, 0.0137], ["N", 0.5039, 0.3365, 0.0152], ["N", 0.6678, 0.6662, 0.0137], ["N", 0.8331, 0.9995, 0.0127], ["N", 0.6692, 0.1648, 0.0139], ["N", 0.836, 0.5027, 0.0137], ["N", 0.0019, 0.8342, 0.0136], ["N", 0.0021, 0.335, 0.0137], ["Ga", 0.1673, 0.6672, 0.053], ["Ga", 0.3337, 0.9991, 0.0546], ["Ga", 0.1659, 0.1678, 0.0545], ["Ga", 0.3331, 0.4997, 0.0535], ["Ga", 0.4998, 0.8322, 0.054], ["Ga", 0.5012, 0.3344, 0.0552], ["Ga", 0.6674, 0.6668, 0.0541], ["Ga", 0.8333, 0.0003, 0.0537], ["Ga", 0.6673, 0.1661, 0.0542], ["Ga", 0.8343, 0.5011, 0.054], ["Ga", 0.0002, 0.8332, 0.0538], ["Ga", 0.0003, 0.3336, 0.0538], ["N", 0.0, 0.5, 0.0674], ["N", 0.1667, 0.8333, 0.0674], ["N", 0.0, 0.0, 0.0674], ["N", 0.1667, 0.3333, 0.0674], ["N", 0.3333, 0.6667, 0.0674], ["N", 0.3333, 0.1667, 0.0674], ["N", 0.5, 0.5, 0.0674], ["N", 0.6667, 0.8333, 0.0674], ["N", 0.5, 0.0, 0.0674], ["N", 0.6667, 0.3333, 0.0674], ["N", 0.8333, 0.6667, 0.0674], ["N", 0.8333, 0.1667, 0.0674], ["Ga", 0.0, 0.5, 0.1081], ["Ga", 0.1667, 0.8333, 0.1081], ["Ga", 0.0, 0.0, 0.1081], ["Ga", 0.1667, 0.3333, 0.1081], ["Ga", 0.3333, 0.6667, 0.1081], ["Ga", 0.3333, 0.1667, 0.1081], ["Ga", 0.5, 0.5, 0.1081], ["Ga", 0.6667, 0.8333, 0.1081], ["Ga", 0.5, 0.0, 0.1081], ["Ga", 0.6667, 0.3333, 0.1081], ["Ga", 0.8333, 0.6667, 0.1081], ["Ga", 0.8333, 0.1667, 0.1081], ["N", 0.1667, 0.6667, 0.1214], ["N", 0.3333, 1.0, 0.1214], ["N", 0.1667, 0.1667, 0.1214], ["N", 0.3333, 0.5, 0.1214], ["N", 0.5, 0.8333, 0.1214], ["N", 0.5, 0.3333, 0.1214], ["N", 0.6667, 0.6667, 0.1214], ["N", 0.8333, 1.0, 0.1214], ["N", 0.6667, 0.1667, 0.1214], ["N", 0.8333, 0.5, 0.1214], ["N", 0.0, 0.8333, 0.1214], ["N", 1.0, 0.3333, 0.1214], ["Ga", 0.1667, 0.6667, 0.1622], ["Ga", 0.3333, 1.0, 0.1622], ["Ga", 0.1667, 0.1667, 0.1622], ["Ga", 0.3333, 0.5, 0.1622], ["Ga", 0.5, 0.8333, 0.1622], ["Ga", 0.5, 0.3333, 0.1622], ["Ga", 0.6667, 0.6667, 0.1622], ["Ga", 0.8333, 1.0, 0.1622], ["Ga", 0.6667, 0.1667, 0.1622], ["Ga", 0.8333, 0.5, 0.1622], ["Ga", 0.0, 0.8333, 0.1622], ["Ga", 1.0, 0.3333, 0.1622], ["N", 0.0, 0.5, 0.1755], ["N", 0.1667, 0.8333, 0.1755], ["N", 0.0, 0.0, 0.1755], ["N", 0.1667, 0.3333, 0.1755], ["N", 0.3333, 0.6667, 0.1755], ["N", 0.3333, 0.1667, 0.1755], ["N", 0.5, 0.5, 0.1755], ["N", 0.6667, 0.8333, 0.1755], ["N", 0.5, 0.0, 0.1755], ["N", 0.6667, 0.3333, 0.1755], ["N", 0.8333, 0.6667, 0.1755], ["N", 0.8333, 0.1667, 0.1755], ["Ga", 0.0, 0.5, 0.2162], ["Ga", 0.1667, 0.8333, 0.2162], ["Ga", 0.0, 0.0, 0.2162], ["Ga", 0.1667, 0.3333, 0.2162], ["Ga", 0.3333, 0.6667, 0.2162], ["Ga", 0.3333, 0.1667, 0.2162], ["Ga", 0.5, 0.5, 0.2162], ["Ga", 0.6667, 0.8333, 0.2162], ["Ga", 0.5, 0.0, 0.2162], ["Ga", 0.6667, 0.3333, 0.2162], ["Ga", 0.8333, 0.6667, 0.2162], ["Ga", 0.8333, 0.1667, 0.2162], ["N", 0.1667, 0.6667, 0.2295], ["N", 0.3333, 1.0, 0.2295], ["N", 0.1667, 0.1667, 0.2295], ["N", 0.3333, 0.5, 0.2295], ["N", 0.5, 0.8333, 0.2295], ["N", 0.5, 0.3333, 0.2295], ["N", 0.6667, 0.6667, 0.2295], ["N", 0.8333, 1.0, 0.2295], ["N", 0.6667, 0.1667, 0.2295], ["N", 0.8333, 0.5, 0.2295], ["N", 0.0, 0.8333, 0.2295], ["N", 1.0, 0.3333, 0.2295], ["H", 0.3333, 1.0, 0.2508], ["H", 0.1667, 0.1667, 0.2508], ["H", 0.3333, 0.5, 0.2508], ["H", 0.5, 0.8333, 0.2508], ["H", 0.6667, 0.6667, 0.2508], ["H", 0.6667, 0.1667, 0.2508], ["H", 0.8333, 0.5, 0.2508], ["H", 0.0, 0.8333, 0.2508], ["H", 1.0, 0.3333, 0.2508], ["O", 0.6466, 0.8062, 0.961], ["Ge", 0.1778, 0.029, 0.9513], ["Ge", 0.2532, 0.9883, 0.6947], ["O", 0.1312, 0.6557, 0.7289], ["Ga", 0.7686, 0.7093, 0.8245], ["O", 0.3214, 0.367, 0.915], ["O", 0.8815, 0.1289, 0.7041], ["O", 0.8745, 0.5499, 0.6849], ["O", 0.1274, 0.9236, 0.7282], ["O", 0.5665, 0.919, 0.6695], ["O", 0.3051, 0.1428, 0.7681], ["O", 0.3107, 0.8968, 0.8973], ["O", 0.9851, 0.486, 0.9617], ["Ge", 0.5919, 0.2488, 0.7847], ["Ga", 0.8528, 0.5127, 0.7847], ["O", 0.382, 0.395, 0.7998], ["Ge", 0.7893, 0.573, 0.6559], ["O", 0.6317, 0.6443, 0.9086], ["Ge", 0.4234, 0.8293, 0.8272], ["Ge", 0.3194, 0.2177, 0.8006], ["O", 0.4377, 0.82, 0.7589], ["Ge", 0.0823, 0.4984, 0.8904], ["O", 0.0753, 0.711, 0.841], ["O", 0.3397, 0.1871, 0.9655], ["O", 0.1027, 0.9044, 0.6746], ["O", 0.6183, 0.3712, 0.7074], ["O", 0.5124, 0.0776, 0.7745], ["Ge", 0.9819, 0.6969, 0.8707], ["O", 0.4032, 0.4193, 0.7277], ["O", 0.5647, 0.098, 0.8726], ["Ga", 0.5465, 0.4983, 0.779], ["Ga", 0.288, 0.4945, 0.9329], ["Ge", 0.5373, 0.0534, 0.6821], ["O", 0.5151, 0.2855, 0.9157], ["O", 0.6445, 0.8084, 0.6209], ["O", 0.0363, 0.0367, 0.9636], ["O", 0.21, 0.0791, 0.9171], ["O", 0.2913, 0.666, 0.8161], ["O", 0.1176, 0.2136, 0.7386], ["Ge", 0.2214, 0.9839, 0.8894], ["Ge", 0.025, 0.2566, 0.6849], ["Ge", 0.5257, 0.4644, 0.6478], ["O", 0.9659, 0.3332, 0.661], ["O", 0.0158, 0.0023, 0.7699], ["O", 0.8583, 0.1832, 0.9617], ["Ge", 0.19, 0.6705, 0.6353], ["Ge", 0.4771, 0.9266, 0.8856], ["Ga", 0.6801, 0.6648, 0.9447], ["O", 0.5622, 0.6548, 0.7635], ["O", 0.2628, 0.5092, 0.7583], ["O", 0.5112, 0.9964, 0.6199], ["O", 0.3088, 0.1772, 0.6239], ["O", 0.8883, 0.6994, 0.6295], ["O", 0.9899, 0.3429, 0.9108], ["O", 0.3321, 0.148, 0.8707], ["O", 0.7284, 0.576, 0.7985], ["Ge", 0.7693, 0.1521, 0.7263], ["Ge", 0.0519, 0.9306, 0.7987], ["O", 0.4452, 0.4897, 0.6203], ["O", 0.3712, 0.6622, 0.9583], ["Ge", 0.7959, 0.4585, 0.7168], ["O", 0.1565, 0.3724, 0.9597], ["O", 0.1239, 0.2969, 0.6195], ["O", 0.3017, 0.1501, 0.714], ["O", 0.6568, 0.6055, 0.668], ["Ge", 0.6126, 0.9328, 0.6345], ["O", 0.1082, 0.1703, 0.6705], ["Ge", 0.5811, 0.9661, 0.7732], ["Ge", 0.16, 0.1794, 0.6355], ["Ge", 0.4429, 0.3204, 0.7049], ["Ge", 0.2306, 0.3893, 0.7317], ["O", 0.3538, 0.9405, 0.8313], ["O", 0.3406, 0.8941, 0.7041], ["O", 0.8036, 0.6277, 0.8619], ["O", 0.8285, 0.6833, 0.962], ["O", 0.4075, 0.0937, 0.6733], ["O", 0.6624, 0.4306, 0.6346], ["Ge", 0.8084, 0.2448, 0.6437], ["Ge", 0.4217, 0.6613, 0.7489], ["O", 0.5181, 0.4856, 0.961], ["O", 0.79, 0.0889, 0.6274], ["O", 0.7607, 0.3278, 0.7957], ["O", 0.2449, 0.5827, 0.9066], ["O", 0.5097, 0.4269, 0.8677], ["O", 0.0299, 0.0028, 0.6225], ["Ge", 0.1583, 0.0822, 0.746], ["O", 0.0836, 0.4708, 0.8545], ["O", 0.184, 0.0783, 0.8188], ["O", 0.5944, 0.0755, 0.7168], ["O", 0.683, 0.2104, 0.6683], ["O", 0.925, 0.8715, 0.8243], ["O", 0.4021, 0.3512, 0.6714], ["O", 0.3386, 0.6844, 0.6209], ["O", 0.5516, 0.8815, 0.913], ["Ge", 0.4038, 0.3084, 0.8928], ["O", 0.0313, 0.5409, 0.623], ["O", 0.8672, 0.5808, 0.7459], ["O", 0.0471, 0.8695, 0.8822], ["O", 0.6246, 0.6938, 0.8457], ["O", 0.0173, 0.5279, 0.7963], ["O", 0.7478, 0.0585, 0.7578], ["Ga", 0.0603, 0.75, 0.7466], ["O", 0.6413, 0.312, 0.965], ["Ge", 0.5055, 0.3201, 0.9502], ["Ge", 0.2613, 0.7097, 0.704], ["Ga", 0.0557, 0.865, 0.639], ["O", 0.8382, 0.3352, 0.7296], ["O", 0.1864, 0.8853, 0.9622], ["Ge", 0.6348, 0.6035, 0.874], ["O", 0.3897, 0.6656, 0.7124], ["O", 0.4818, 0.2296, 0.8159], ["O", 0.0644, 0.7904, 0.7838], ["O", 0.1834, 0.8263, 0.6222], ["O", 0.4954, 0.965, 0.9638], ["O", 0.802, 0.3148, 0.6116], ["O", 0.4616, 0.8033, 0.8615], ["Ga", 0.4572, 0.1132, 0.8456], ["Ge", 0.5098, 0.8355, 0.9472], ["O", 0.5766, 0.3648, 0.763], ["Ge", 0.9804, 0.34, 0.9471], ["Ge", 0.1147, 0.5879, 0.8258], ["O", 0.9932, 0.5923, 0.8963], ["O", 0.5806, 0.9086, 0.8078], ["O", 0.1875, 0.6614, 0.671], ["O", 0.1466, 0.4078, 0.7027]]}, "structure_after_r2scan": {"lattice_angstrom": [[9.567, 5.524, 0.0], [-9.567, 5.524, 0.0], [0.0, 0.0, 48.047]], "sites_fractional": [["Ga", 0.9972, 0.4972, 0.5855], ["Ga", 0.1701, 0.8311, 0.5828], ["Ga", 0.0007, 0.0025, 0.583], ["Ga", 0.1631, 0.3331, 0.5826], ["Ga", 0.3348, 0.6661, 0.5833], ["Ga", 0.3298, 0.1677, 0.586], ["Ga", 0.4952, 0.4972, 0.5845], ["Ga", 0.6644, 0.8296, 0.5831], ["Ga", 0.497, 0.997, 0.582], ["Ga", 0.6748, 0.3313, 0.5846], ["Ga", 0.8357, 0.6669, 0.5856], ["Ga", 0.8267, 0.1683, 0.5852], ["N", 0.1665, 0.665, 0.5698], ["N", 0.3311, 0.0025, 0.571], ["N", 0.1667, 0.1665, 0.5696], ["N", 0.331, 0.4984, 0.5698], ["N", 0.4998, 0.8308, 0.5691], ["N", 0.5035, 0.3314, 0.573], ["N", 0.6682, 0.663, 0.5719], ["N", 0.833, 0.0009, 0.5714], ["N", 0.6623, 0.162, 0.5689], ["N", 0.8345, 0.5049, 0.5712], ["N", 0.9999, 0.8326, 0.5719], ["N", 0.9948, 0.3317, 0.5705], ["Ga", 0.1666, 0.6659, 0.5299], ["Ga", 0.3332, 0.0011, 0.5302], ["Ga", 0.1672, 0.1669, 0.5297], ["Ga", 0.3327, 0.5001, 0.5298], ["Ga", 0.4996, 0.8328, 0.5294], ["Ga", 0.5006, 0.3325, 0.5312], ["Ga", 0.6671, 0.6659, 0.5305], ["Ga", 0.8333, 0.0011, 0.5304], ["Ga", 0.6667, 0.1662, 0.5294], ["Ga", 0.834, 0.501, 0.5305], ["Ga", 0.9996, 0.8327, 0.5303], ["Ga", 0.9988, 0.3332, 0.5303], ["N", 0.0, 0.5, 0.5166], ["N", 0.1667, 0.8333, 0.5166], ["N", 0.0, 0.0, 0.5166], ["N", 0.1667, 0.3333, 0.5166], ["N", 0.3333, 0.6667, 0.5166], ["N", 0.3333, 0.1667, 0.5166], ["N", 0.5, 0.5, 0.5166], ["N", 0.6667, 0.8333, 0.5166], ["N", 0.5, 0.0, 0.5166], ["N", 0.6667, 0.3333, 0.5166], ["N", 0.8333, 0.6667, 0.5166], ["N", 0.8333, 0.1667, 0.5166], ["Ga", 0.0, 0.5, 0.4758], ["Ga", 0.1667, 0.8333, 0.4758], ["Ga", 0.0, 0.0, 0.4758], ["Ga", 0.1667, 0.3333, 0.4758], ["Ga", 0.3333, 0.6667, 0.4758], ["Ga", 0.3333, 0.1667, 0.4758], ["Ga", 0.5, 0.5, 0.4758], ["Ga", 0.6667, 0.8333, 0.4758], ["Ga", 0.5, 0.0, 0.4758], ["Ga", 0.6667, 0.3333, 0.4758], ["Ga", 0.8333, 0.6667, 0.4758], ["Ga", 0.8333, 0.1667, 0.4758], ["N", 0.1667, 0.6667, 0.4625], ["N", 0.3333, 1.0, 0.4625], ["N", 0.1667, 0.1667, 0.4625], ["N", 0.3333, 0.5, 0.4625], ["N", 0.5, 0.8333, 0.4625], ["N", 0.5, 0.3333, 0.4625], ["N", 0.6667, 0.6667, 0.4625], ["N", 0.8333, 1.0, 0.4625], ["N", 0.6667, 0.1667, 0.4625], ["N", 0.8333, 0.5, 0.4625], ["N", 0.0, 0.8333, 0.4625], ["N", 1.0, 0.3333, 0.4625], ["Ga", 0.1667, 0.6667, 0.4218], ["Ga", 0.3333, 1.0, 0.4218], ["Ga", 0.1667, 0.1667, 0.4218], ["Ga", 0.3333, 0.5, 0.4218], ["Ga", 0.5, 0.8333, 0.4218], ["Ga", 0.5, 0.3333, 0.4218], ["Ga", 0.6667, 0.6667, 0.4218], ["Ga", 0.8333, 1.0, 0.4218], ["Ga", 0.6667, 0.1667, 0.4218], ["Ga", 0.8333, 0.5, 0.4218], ["Ga", 0.0, 0.8333, 0.4218], ["Ga", 1.0, 0.3333, 0.4218], ["N", 0.0, 0.5, 0.4085], ["N", 0.1667, 0.8333, 0.4085], ["N", 0.0, 0.0, 0.4085], ["N", 0.1667, 0.3333, 0.4085], ["N", 0.3333, 0.6667, 0.4085], ["N", 0.3333, 0.1667, 0.4085], ["N", 0.5, 0.5, 0.4085], ["N", 0.6667, 0.8333, 0.4085], ["N", 0.5, 0.0, 0.4085], ["N", 0.6667, 0.3333, 0.4085], ["N", 0.8333, 0.6667, 0.4085], ["N", 0.8333, 0.1667, 0.4085], ["Ga", 0.0, 0.5, 0.3677], ["Ga", 0.1667, 0.8333, 0.3677], ["Ga", 0.0, 0.0, 0.3677], ["Ga", 0.1667, 0.3333, 0.3677], ["Ga", 0.3333, 0.6667, 0.3677], ["Ga", 0.3333, 0.1667, 0.3677], ["Ga", 0.5, 0.5, 0.3677], ["Ga", 0.6667, 0.8333, 0.3677], ["Ga", 0.5, 0.0, 0.3677], ["Ga", 0.6667, 0.3333, 0.3677], ["Ga", 0.8333, 0.6667, 0.3677], ["Ga", 0.8333, 0.1667, 0.3677], ["N", 0.1667, 0.6667, 0.3544], ["N", 0.3333, 1.0, 0.3544], ["N", 0.1667, 0.1667, 0.3544], ["N", 0.3333, 0.5, 0.3544], ["N", 0.5, 0.8333, 0.3544], ["N", 0.5, 0.3333, 0.3544], ["N", 0.6667, 0.6667, 0.3544], ["N", 0.8333, 1.0, 0.3544], ["N", 0.6667, 0.1667, 0.3544], ["N", 0.8333, 0.5, 0.3544], ["N", 0.0, 0.8333, 0.3544], ["N", 1.0, 0.3333, 0.3544], ["H", 0.3333, 1.0, 0.3332], ["H", 0.1667, 0.1667, 0.3332], ["H", 0.3333, 0.5, 0.3332], ["H", 0.5, 0.8333, 0.3332], ["H", 0.6667, 0.6667, 0.3332], ["H", 0.6667, 0.1667, 0.3332], ["H", 0.8333, 0.5, 0.3332], ["H", 0.0, 0.8333, 0.3332], ["H", 1.0, 0.3333, 0.3332], ["Ga", 0.9976, 0.5006, 0.9992], ["Ga", 0.1683, 0.8389, 0.999], ["Ga", 0.9991, 0.0008, 0.0007], ["Ga", 0.1632, 0.3346, 0.9987], ["Ga", 0.3341, 0.6648, 0.9984], ["Ga", 0.3349, 0.1697, 0.0049], ["Ga", 0.5018, 0.4994, 0.0012], ["Ga", 0.6661, 0.8315, 0.0005], ["Ga", 0.5005, 0.9991, 0.0007], ["Ga", 0.6695, 0.3331, 0.0017], ["Ga", 0.8343, 0.6683, 0.9986], ["Ga", 0.8339, 0.1678, 0.9993], ["N", 0.1692, 0.6697, 0.0111], ["N", 0.3358, 0.0018, 0.0143], ["N", 0.1663, 0.1716, 0.014], ["N", 0.3329, 0.4988, 0.012], ["N", 0.4985, 0.8291, 0.0134], ["N", 0.5025, 0.3363, 0.015], ["N", 0.666, 0.6664, 0.0134], ["N", 0.8312, 0.999, 0.0127], ["N", 0.6676, 0.1648, 0.0137], ["N", 0.8341, 0.5029, 0.0134], ["N", 0.0002, 0.8338, 0.0134], ["N", 0.0004, 0.3348, 0.0136], ["Ga", 0.167, 0.6672, 0.053], ["Ga", 0.3336, 0.9992, 0.0546], ["Ga", 0.1656, 0.1679, 0.0545], ["Ga", 0.3327, 0.4996, 0.0535], ["Ga", 0.4996, 0.8324, 0.054], ["Ga", 0.5011, 0.3344, 0.0551], ["Ga", 0.6673, 0.6669, 0.054], ["Ga", 0.8329, 0.0001, 0.0538], ["Ga", 0.6671, 0.1662, 0.0541], ["Ga", 0.8339, 0.5012, 0.0538], ["Ga", 0.9998, 0.8329, 0.0537], ["Ga", 1.0, 0.3335, 0.0538], ["N", 0.0, 0.5, 0.0674], ["N", 0.1667, 0.8333, 0.0674], ["N", 0.0, 0.0, 0.0674], ["N", 0.1667, 0.3333, 0.0674], ["N", 0.3333, 0.6667, 0.0674], ["N", 0.3333, 0.1667, 0.0674], ["N", 0.5, 0.5, 0.0674], ["N", 0.6667, 0.8333, 0.0674], ["N", 0.5, 0.0, 0.0674], ["N", 0.6667, 0.3333, 0.0674], ["N", 0.8333, 0.6667, 0.0674], ["N", 0.8333, 0.1667, 0.0674], ["Ga", 0.0, 0.5, 0.1081], ["Ga", 0.1667, 0.8333, 0.1081], ["Ga", 0.0, 0.0, 0.1081], ["Ga", 0.1667, 0.3333, 0.1081], ["Ga", 0.3333, 0.6667, 0.1081], ["Ga", 0.3333, 0.1667, 0.1081], ["Ga", 0.5, 0.5, 0.1081], ["Ga", 0.6667, 0.8333, 0.1081], ["Ga", 0.5, 0.0, 0.1081], ["Ga", 0.6667, 0.3333, 0.1081], ["Ga", 0.8333, 0.6667, 0.1081], ["Ga", 0.8333, 0.1667, 0.1081], ["N", 0.1667, 0.6667, 0.1214], ["N", 0.3333, 1.0, 0.1214], ["N", 0.1667, 0.1667, 0.1214], ["N", 0.3333, 0.5, 0.1214], ["N", 0.5, 0.8333, 0.1214], ["N", 0.5, 0.3333, 0.1214], ["N", 0.6667, 0.6667, 0.1214], ["N", 0.8333, 1.0, 0.1214], ["N", 0.6667, 0.1667, 0.1214], ["N", 0.8333, 0.5, 0.1214], ["N", 0.0, 0.8333, 0.1214], ["N", 1.0, 0.3333, 0.1214], ["Ga", 0.1667, 0.6667, 0.1622], ["Ga", 0.3333, 1.0, 0.1622], ["Ga", 0.1667, 0.1667, 0.1622], ["Ga", 0.3333, 0.5, 0.1622], ["Ga", 0.5, 0.8333, 0.1622], ["Ga", 0.5, 0.3333, 0.1622], ["Ga", 0.6667, 0.6667, 0.1622], ["Ga", 0.8333, 1.0, 0.1622], ["Ga", 0.6667, 0.1667, 0.1622], ["Ga", 0.8333, 0.5, 0.1622], ["Ga", 0.0, 0.8333, 0.1622], ["Ga", 1.0, 0.3333, 0.1622], ["N", 0.0, 0.5, 0.1755], ["N", 0.1667, 0.8333, 0.1755], ["N", 0.0, 0.0, 0.1755], ["N", 0.1667, 0.3333, 0.1755], ["N", 0.3333, 0.6667, 0.1755], ["N", 0.3333, 0.1667, 0.1755], ["N", 0.5, 0.5, 0.1755], ["N", 0.6667, 0.8333, 0.1755], ["N", 0.5, 0.0, 0.1755], ["N", 0.6667, 0.3333, 0.1755], ["N", 0.8333, 0.6667, 0.1755], ["N", 0.8333, 0.1667, 0.1755], ["Ga", 0.0, 0.5, 0.2162], ["Ga", 0.1667, 0.8333, 0.2162], ["Ga", 0.0, 0.0, 0.2162], ["Ga", 0.1667, 0.3333, 0.2162], ["Ga", 0.3333, 0.6667, 0.2162], ["Ga", 0.3333, 0.1667, 0.2162], ["Ga", 0.5, 0.5, 0.2162], ["Ga", 0.6667, 0.8333, 0.2162], ["Ga", 0.5, 0.0, 0.2162], ["Ga", 0.6667, 0.3333, 0.2162], ["Ga", 0.8333, 0.6667, 0.2162], ["Ga", 0.8333, 0.1667, 0.2162], ["N", 0.1667, 0.6667, 0.2295], ["N", 0.3333, 1.0, 0.2295], ["N", 0.1667, 0.1667, 0.2295], ["N", 0.3333, 0.5, 0.2295], ["N", 0.5, 0.8333, 0.2295], ["N", 0.5, 0.3333, 0.2295], ["N", 0.6667, 0.6667, 0.2295], ["N", 0.8333, 1.0, 0.2295], ["N", 0.6667, 0.1667, 0.2295], ["N", 0.8333, 0.5, 0.2295], ["N", 0.0, 0.8333, 0.2295], ["N", 1.0, 0.3333, 0.2295], ["H", 0.3333, 1.0, 0.2508], ["H", 0.1667, 0.1667, 0.2508], ["H", 0.3333, 0.5, 0.2508], ["H", 0.5, 0.8333, 0.2508], ["H", 0.6667, 0.6667, 0.2508], ["H", 0.6667, 0.1667, 0.2508], ["H", 0.8333, 0.5, 0.2508], ["H", 0.0, 0.8333, 0.2508], ["H", 1.0, 0.3333, 0.2508], ["O", 0.6413, 0.8059, 0.9605], ["Ge", 0.1741, 0.0288, 0.9514], ["Ge", 0.2454, 0.9862, 0.6953], ["O", 0.1085, 0.649, 0.729], ["Ga", 0.7529, 0.705, 0.8251], ["O", 0.3058, 0.3667, 0.9134], ["O", 0.8631, 0.1284, 0.7032], ["O", 0.8651, 0.558, 0.686], ["O", 0.1131, 0.9224, 0.7288], ["O", 0.5657, 0.9269, 0.6695], ["O", 0.2889, 0.1509, 0.7688], ["O", 0.2955, 0.893, 0.8967], ["O", 0.9782, 0.4831, 0.9616], ["Ge", 0.5658, 0.2425, 0.7831], ["Ga", 0.8294, 0.5036, 0.7846], ["O", 0.3654, 0.3961, 0.8018], ["Ge", 0.7791, 0.5796, 0.657], ["O", 0.6171, 0.6416, 0.909], ["Ge", 0.4031, 0.8282, 0.8266], ["Ge", 0.2999, 0.2185, 0.802], ["O", 0.4149, 0.8147, 0.759], ["Ge", 0.07, 0.4977, 0.8908], ["O", 0.0615, 0.7124, 0.8418], ["O", 0.3357, 0.1869, 0.9653], ["O", 0.0943, 0.9059, 0.6752], ["O", 0.6094, 0.3764, 0.7067], ["O", 0.4859, 0.0726, 0.7719], ["Ge", 0.9686, 0.6962, 0.8716], ["O", 0.3877, 0.4187, 0.728], ["O", 0.5501, 0.0941, 0.8721], ["Ga", 0.5277, 0.4967, 0.7803], ["Ga", 0.2794, 0.495, 0.9326], ["Ge", 0.5341, 0.0625, 0.68], ["O", 0.5055, 0.2866, 0.9155], ["O", 0.6443, 0.8122, 0.6209], ["O", 0.0312, 0.0347, 0.9635], ["O", 0.2031, 0.0794, 0.9172], ["O", 0.2707, 0.6661, 0.8149], ["O", 0.1019, 0.206, 0.7355], ["Ge", 0.2087, 0.9828, 0.8891], ["Ge", 0.0121, 0.2542, 0.685], ["Ge", 0.5168, 0.4676, 0.6488], ["O", 0.9587, 0.3342, 0.6606], ["O", 0.002, 0.0041, 0.7705], ["O", 0.8518, 0.1795, 0.9615], ["Ge", 0.187, 0.6715, 0.6356], ["Ge", 0.462, 0.9226, 0.8852], ["Ga", 0.6726, 0.6624, 0.9446], ["O", 0.5418, 0.6518, 0.7646], ["O", 0.2416, 0.5011, 0.7588], ["O", 0.5095, 0.998, 0.6195], ["O", 0.3038, 0.1806, 0.6239], ["O", 0.8825, 0.7004, 0.6302], ["O", 0.9783, 0.3406, 0.9107], ["O", 0.3188, 0.1473, 0.8705], ["O", 0.7097, 0.5706, 0.7992], ["Ge", 0.7539, 0.1538, 0.7259], ["Ge", 0.0365, 0.9308, 0.7993], ["O", 0.4412, 0.4931, 0.6204], ["O", 0.3655, 0.6617, 0.958], ["Ge", 0.7856, 0.4622, 0.7173], ["O", 0.1503, 0.3708, 0.9595], ["O", 0.118, 0.2954, 0.6192], ["O", 0.2984, 0.1481, 0.7147], ["O", 0.6465, 0.6134, 0.6684], ["Ge", 0.6112, 0.9358, 0.6345], ["O", 0.0962, 0.1687, 0.6705], ["Ge", 0.5585, 0.9639, 0.7724], ["Ge", 0.1533, 0.179, 0.6359], ["Ge", 0.4324, 0.3216, 0.706], ["Ge", 0.2142, 0.3852, 0.7317], ["O", 0.3349, 0.9404, 0.8309], ["O", 0.3241, 0.8887, 0.706], ["O", 0.7906, 0.6261, 0.8626], ["O", 0.8229, 0.6817, 0.9613], ["O", 0.3918, 0.0817, 0.6716], ["O", 0.6549, 0.4358, 0.6361], ["Ge", 0.803, 0.2495, 0.6427], ["Ge", 0.4003, 0.6557, 0.7498], ["O", 0.5134, 0.4836, 0.9609], ["O", 0.7868, 0.0936, 0.627], ["O", 0.7362, 0.3164, 0.7931], ["O", 0.2332, 0.5827, 0.9067], ["O", 0.5006, 0.4233, 0.8678], ["O", 0.0269, 0.0024, 0.6224], ["Ge", 0.1435, 0.0792, 0.7462], ["O", 0.0703, 0.4711, 0.8548], ["O", 0.1653, 0.0782, 0.8198], ["O", 0.5817, 0.0856, 0.7153], ["O", 0.6734, 0.2191, 0.6661], ["O", 0.905, 0.8693, 0.8237], ["O", 0.3927, 0.3518, 0.6722], ["O", 0.3375, 0.6899, 0.6211], ["O", 0.5372, 0.8757, 0.9123], ["Ge", 0.3914, 0.3063, 0.8929], ["O", 0.0322, 0.5403, 0.6223], ["O", 0.8513, 0.5805, 0.747], ["O", 0.0336, 0.8702, 0.8823], ["O", 0.6095, 0.691, 0.8463], ["O", 0.9919, 0.5221, 0.7977], ["O", 0.7251, 0.0539, 0.7568], ["Ga", 0.0473, 0.7495, 0.7475], ["O", 0.6381, 0.3101, 0.9645], ["Ge", 0.5017, 0.3188, 0.9503], ["Ge", 0.2434, 0.7062, 0.7049], ["Ga", 0.0503, 0.8645, 0.6397], ["O", 0.8274, 0.3374, 0.7293], ["O", 0.1843, 0.8852, 0.9619], ["Ge", 0.6212, 0.6005, 0.8745], ["O", 0.3702, 0.6595, 0.7133], ["O", 0.4641, 0.2264, 0.8154], ["O", 0.0566, 0.7951, 0.7845], ["O", 0.1774, 0.8257, 0.6224], ["O", 0.4937, 0.9666, 0.9634], ["O", 0.7983, 0.3219, 0.6111], ["O", 0.4421, 0.7996, 0.8606], ["Ga", 0.4441, 0.1122, 0.8451], ["Ge", 0.504, 0.8348, 0.9469], ["O", 0.5552, 0.365, 0.7624], ["Ge", 0.9734, 0.3369, 0.9471], ["Ge", 0.0965, 0.5871, 0.8262], ["O", 0.9809, 0.5912, 0.897], ["O", 0.56, 0.9116, 0.8073], ["O", 0.1776, 0.661, 0.6712], ["O", 0.1323, 0.4063, 0.7026]]}, "definitions": "The barrier for holes is the channel's valence edge less the insulator's, and that for electrons is the insulator's conduction edge less the channel's. By our own rule, the glass's valence edge passes over one filled level for every 20 anions, which in oxides usually puts it 0.2 to 0.7 eV under the highest, and with nitrogen can put it further. Its conduction edge passes over up to as many empty levels that are spread over fewer than ten atoms.", "run_times": ["r²SCAN and HSE06 on the channel's crystal (4 atoms): 11 s on 16 vCPUs (Intel Xeon).", "melt, quench and vibrations of the glass with PET-MAD, 6 runs (116 atoms): 2,028 to 2,430 s each on 4 vCPUs (AMD EPYC).", "r²SCAN relaxation of the glass in the DFT code, 6 runs (116 atoms): 195 to 806 s each on 16 vCPUs (Intel Xeon).", "levels of the glass in the DFT code, once with HSE06 and twice with dielectric-dependent PBE0, 6 runs (116 atoms): 543 to 929 s each on 16 vCPUs (AMD EPYC, Intel Xeon).", "melt and quench of the insulator on the channel with PET-MAD, 10 runs (293 atoms): 1,124 to 2,746 s each on 16 vCPUs (AMD EPYC).", "r²SCAN relaxation of the stack in the DFT code, 10 runs (383 atoms): 387 to 707 s each on 16 vCPUs (Intel Xeon)."]}